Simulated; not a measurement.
{"formula": "Ag2MgSiSe4", "space_group": "I-42m", "property": "orbital make-up of the electronic states", "method": {"name": "r²SCAN+rVV10, with Löwdin's projections of the states", "program": "our DFT code", "known_error": "In our tests on 61 crystals, our DFT code and VASP agreed within 0.05 eV on a centre and 1 point on a share nine times in ten, but another choice of orbitals often changes a share by 10 to 60% of itself, and typically moves a centre by 0.1 eV, or by 0.3 for an early metal's d and 0.7 for a metal's p."}, "notes": ["Our DFT code projects the states on free atoms' orbitals, made orthogonal by Löwdin's method, and our own script averages over energy, so counts and shares are approximate.", "A shell's centre is the mean energy of the middle 80% of its filled states, over all its element's atoms, and its marks are the means around their 10% and 90% points. Its count includes its share of the bonds, so a formally empty shell has one too.", "Energies are from the valence-band top, and states are counted down to −12 eV, or −17 for Si 3p and Se 4p. A shell may have gaps between its marks, so its centre is a mean and needn't be a level. Weight in a distant band can pull a mark far out, and the centre too.", "The shares of the highest filled and the lowest empty state are means over any states that are degenerate with them. Those within 0.3 eV can differ, since a flatter band nearby can outweigh that state.", "These states are calculated without spin–orbit coupling, which would split Se 4p.", "The remaining notes are on the crystal's structure and ground state.", "r²SCAN+rVV10 puts Cu's and Ag's filled d levels too high, so such a compound's gap is typically 0.6 to 1.1 eV too narrow, and can close."], "caution": "Some of these results are doubtful; see the notes after them.", "structure": {"cell": {"a": 5.743, "c": 12.034}, "sites": [["Ag", "4d", 0, 0.5, 0.25], ["Mg", "2a", 0, 0, 0], ["Si", "2b", 0, 0, 0.5], ["Se", "8i", 0.2267, 0.2267, 0.3874]], "relaxed_in": "r²SCAN+rVV10", "starting_structure": "a calculated one, made by putting other elements into a structure from the Materials Project or the Crystallography Open Database and relaxing it with the learned potential PET-OMat"}, "values": {"filled_shells": {"Ag 4d": {"electrons_per_atom": 9.9, "centre_eV": -3.3, "lower_mark_eV": -4.4, "upper_mark_eV": -1.5}, "Si 3p": {"electrons_per_atom": 2.2, "centre_eV": null, "lower_mark_eV": null, "upper_mark_eV": -2.4}, "Se 4p": {"electrons_per_atom": 4.9, "centre_eV": -2.97, "lower_mark_eV": -5.5, "upper_mark_eV": -0.6}}, "shares_within_0.3_eV_of_the_valence_band_top_percent": {"Se 4p": 73, "Ag 4d": 23, "Si 3p": 1, "the rest": 3}, "shares_within_0.3_eV_of_the_conduction_band_bottom_percent": {"Se 4p": 15, "Ag 4d": 1, "the rest": 84}, "shares_of_the_highest_filled_state_percent": {"Se 4p": 77, "Ag 4d": 21, "the rest": 2}, "shares_of_the_lowest_empty_state_percent": {"Se 4p": 8, "Ag 4d": 1, "the rest": 92}}, "ground_state": {"method": "r²SCAN+rVV10", "program": "our DFT code", "energy_above_hull_meV_per_atom": 55, "magnetic_order": "none"}, "notes_on_the_results": {"notes": ["Part of Si 3p lies far down, among the s bands, which pull its lower mark down to −13.2 eV, and can pull its centre too, which comes out at −6.49 eV, so neither is given as a value.", "The rest of the states lies in shells that aren't named, such as most elements' outer s, or in no orbital, as between the atoms. At the conduction-band bottom it is so large that the named shells are a poor description. Most metals' empty p shells aren't projected on, so their neighbours' counts and shares take in part of that weight."]}, "run_times": {"this_property": ["Our DFT code, r²SCAN+rVV10 single point with density of states (8 atoms, 5×5×5 k-mesh, 11×11×11 k-mesh for the density of states): 19 s on 16 vCPUs (AMD EPYC)."]}}